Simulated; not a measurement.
{"material": "amorphous SiO₂/largely crystalline HfO₂ with an oxide layer of 75% Ta and 25% Al", "family": "dipole layers between amorphous silica and largely crystalline hafnia", "design": {"dopant": "Al", "codopant": "Ta", "share": 75}, "added_cations_1e14_per_cm2": {"Al": 1.81, "Ta": 5.44}, "method": "Learned potentials made this structure. NEP89 quenched the two films, and PET-MAD relaxed them, and then, with every mass set to 25 u, melted the middle of the stack at 5000 K, held it at 3200 K for 4.5 ps, cooled it to 1400 K in 9 ps and then to 100 K, and relaxed it. r²SCAN at 500 eV (PAW, Γ point, dipole correction) then relaxed it for up to 12 steps, towards 0.12 eV/Å. Atoms tagged 0 stayed where the potentials put them, and those tagged 2 moved as one body. The undoped stacks' and crystalline oxides' values were calculated beforehand in the DFT code, with the same PAW files. A threshold shift is the vacuum step of a blank, which is the same stack with a layer of HfO₂, less this stack's.", "check_against_measurements": "This method missed its check: for six elements, differences between mean shifts were 0.32 V off, where 0.25 was allowed and predicting no change gives 0.44. That supports a large change's direction, and not its size. The other quantities are unchecked. Measured with Al alone, in other stacks: +40 mV for each 10¹⁴/cm² (Suarez-Segovia et al., IEEE Electron Device Letters), and +0.12 V for 0.56 nm of its oxide (Zheng et al., IEEE Transactions on Electron Devices, 2022).", "limits": "There is no silicon channel, gate metal or fixed charge, and the layer was put at the interface by hand. The potentials have no explicit long-range electrostatics. PET-MAD's energies favour large dipoles more than r²SCAN's do, so it probably exaggerates differences between layers. The slab's free faces can set its gap. The melt's height is fixed by an assumed volume for each oxide, which the added thickness mostly repeats.", "note": "This is one small glass. Its step scatters from glass to glass by 0.6 to 1.2 V, depending on the layer, so only the mean of many is a prediction. A state's shares are as the DFT code divides it among the atoms, and another division would give other shares.", "zero_of_the_shifts": "The blank only adds HfO₂ to HfO₂, which should shift nothing, yet its vacuum step lies 0.26 ± 0.05 V from that of the stack with no layer, for an unknown cause. So the zero of these shifts is unsure by about that much, and those from the blank were mostly more negative than the measured ones.", "threshold_shift_of_all_cells_V": {"mean": 0.017, "standard_error": 0.079, "cells": 126, "mean_from_the_stack_with_no_layer": 0.278}, "r2SCAN": {"vacuum_step_hafnia_less_silica_eV": -4.152, "slab_gap_eV": 0.449, "highest_filled_state_shares": {"Si": 0.07, "O": 0.93, "Hf": 0.0, "Ta": 0.0, "Al": 0.0}, "lowest_empty_state_shares": {"Si": 0.0, "O": 0.35, "Hf": 0.09, "Ta": 0.55, "Al": 0.0}, "threshold_shift_V": 1.847, "largest_force_left_eV_per_angstrom": 0.116, "dopants": {"Al": {"effective_coordination_number": 3.89, "oxygen_bond_angstrom": 1.774, "share_of_its_oxygens_on_Si": 0.25, "share_of_its_oxygens_on_Hf": 0.38}, "Ta": {"effective_coordination_number": 4.52, "oxygen_bond_angstrom": 1.909, "share_of_its_oxygens_on_Si": 0.22, "share_of_its_oxygens_on_Hf": 0.43}}, "Si_O_Si_bridges": 44, "oxygens_on_one_Si": 8, "O_O_bonds": 0}, "structure_from_the_learned_potentials": {"cell_angstrom": [10.5, 10.5, 30.0], "elements": "Si O Si Si Si O O Si O O Si O O O O O Si O Si O O O O Si O Si Si O O O O Si O O O Si Si Si O O O Si Si Si Si O Si O O O O O O Si O O Si O O O O O O O O O Si O O Si O O Hf Hf O O O O Hf O Hf O O O O O O O Hf O O O O Hf Hf O O O Hf Hf O O Hf Hf O O O Hf O O O O O O O Hf Hf O Hf O O O O O O O O Hf O Hf O Hf Hf O O Hf O Hf O Hf O Hf Hf O O Ta O Ta Ta Ta O Al O O O O O O O O O O O Ta O O Ta Al O O", "tags": "00010100000110000111010101100011010000111011011010101100001101001110101121222121112211121121222212212221221122112221221111221112121121122122111111111111111111111111111111", "positions_angstrom": [[4.517, 4.554, 6.473], [3.075, 4.313, 7.166], [4.161, 9.939, 6.49], [8.062, 7.552, 12.797], [8.043, 7.101, 6.556], [4.206, 0.882, 10.507], [4.951, 3.144, 5.816], [3.866, 0.668, 8.971], [1.1, 3.578, 8.833], [8.564, 9.489, 8.921], [5.426, 1.963, 6.833], [10.271, 10.278, 10.816], [9.918, 1.559, 12.618], [9.339, 2.092, 8.561], [1.422, 2.11, 6.726], [8.844, 5.83, 5.959], [1.598, 0.598, 7.306], [7.96, 8.469, 14.12], [3.531, 0.971, 11.969], [8.592, 8.412, 11.519], [9.036, 8.365, 6.618], [5.231, 4.77, 12.105], [6.899, 2.22, 7.399], [8.43, 4.896, 14.047], [2.257, 0.732, 8.785], [5.441, 6.285, 11.52], [9.443, 8.988, 10.258], [7.51, 6.721, 8.053], [4.508, 1.939, 8.187], [8.569, 0.456, 6.664], [2.006, 8.556, 11.492], [1.402, 7.277, 10.56], [5.689, 4.797, 7.58], [1.335, 5.833, 14.374], [2.621, 10.382, 6.271], [6.006, 6.187, 8.352], [9.541, 4.578, 6.675], [8.461, 1.982, 7.18], [4.246, 7.33, 11.882], [5.765, 6.143, 9.946], [0.033, 7.868, 9.858], [9.264, 9.726, 7.454], [4.186, 3.913, 13.003], [1.344, 5.195, 12.866], [1.624, 3.633, 7.28], [1.9, 1.027, 11.953], [0.431, 0.371, 12.143], [5.227, 0.574, 6.018], [6.659, 6.945, 12.323], [0.638, 4.596, 6.415], [0.393, 3.916, 13.015], [5.017, 7.252, 7.631], [0.893, 6.227, 11.746], [3.318, 8.531, 12.432], [9.304, 4.631, 8.308], [4.519, 5.859, 5.482], [5.155, 7.275, 6.005], [0.322, 10.137, 7.499], [8.933, 6.238, 13.262], [3.952, 10.028, 12.58], [6.736, 7.377, 5.621], [9.27, 4.668, 15.418], [4.384, 8.617, 5.583], [4.37, 9.854, 8.13], [2.429, 6.644, 9.57], [9.681, 3.482, 10.745], [9.706, 3.119, 12.305], [8.979, 3.137, 6.158], [2.997, 8.228, 14.025], [10.008, 3.449, 9.193], [4.134, 2.298, 12.71], [8.372, 3.618, 13.049], [3.684, 2.959, 22.998], [1.95, 6.666, 20.313], [8.927, 1.548, 22.513], [3.686, 1.586, 24.472], [1.937, 4.077, 22.696], [3.563, 0.165, 20.472], [0.185, 2.962, 22.993], [7.306, 2.698, 20.801], [5.41, 1.408, 20.386], [3.64, 2.188, 17.402], [5.433, 1.548, 22.512], [3.682, 6.846, 24.443], [7.22, 0.165, 20.6], [0.156, 7.943, 20.718], [7.321, 9.825, 17.001], [1.939, 9.333, 22.684], [5.435, 6.662, 20.416], [7.208, 7.942, 20.823], [7.185, 4.407, 24.517], [1.682, 0.329, 18.416], [3.681, 4.404, 24.518], [0.188, 8.217, 22.964], [5.433, 5.555, 24.082], [8.933, 4.074, 22.701], [0.182, 0.098, 20.492], [3.69, 9.643, 24.502], [8.938, 0.292, 24.09], [0.191, 9.235, 18.906], [5.432, 4.074, 22.706], [0.187, 4.407, 24.511], [7.187, 8.213, 22.968], [3.588, 3.862, 18.904], [0.184, 6.846, 24.436], [5.43, 6.802, 22.49], [3.583, 2.673, 20.793], [8.919, 6.667, 20.326], [5.442, 9.331, 22.687], [1.937, 6.806, 22.486], [5.451, 0.039, 18.876], [1.721, 2.747, 18.95], [7.182, 1.589, 24.474], [0.189, 9.644, 24.502], [0.187, 1.588, 24.463], [8.932, 1.322, 20.467], [3.689, 8.214, 22.966], [7.182, 6.847, 24.445], [7.303, 3.813, 18.855], [3.69, 7.942, 20.8], [8.532, 0.388, 15.186], [0.152, 5.467, 20.748], [8.929, 6.803, 22.487], [7.191, 9.644, 24.507], [7.053, 5.462, 20.108], [3.838, 5.449, 20.222], [1.934, 8.17, 18.932], [1.936, 5.555, 24.075], [4.532, 4.794, 17.434], [7.182, 2.96, 22.999], [0.156, 2.677, 20.917], [7.117, 9.287, 19.082], [8.934, 5.554, 24.077], [1.78, 5.263, 18.747], [5.46, 7.97, 18.858], [5.44, 0.292, 24.091], [1.94, 1.55, 22.511], [0.191, 4.057, 19.384], [8.937, 9.332, 22.685], [1.94, 0.292, 24.088], [10.199, 1.575, 16.596], [1.891, 1.279, 20.412], [3.785, 9.256, 18.999], [2.849, 6.821, 16.407], [1.8, 0.819, 15.436], [1.457, 5.661, 16.209], [3.57, 9.37, 17.018], [5.564, 5.131, 15.872], [4.069, 8.35, 15.566], [8.393, 1.06, 17.062], [5.468, 3.046, 19.177], [8.912, 5.533, 16.882], [7.165, 5.147, 17.167], [7.18, 2.398, 17.193], [5.365, 6.945, 15.728], [2.789, 4.576, 12.597], [0.348, 9.908, 13.496], [1.527, 3.734, 16.541], [4.434, 4.188, 14.617], [10.423, 6.482, 16.857], [9.085, 2.672, 18.873], [8.906, 0.122, 18.705], [0.066, 9.337, 16.65], [1.921, 1.853, 17.044], [5.466, 9.455, 14.999], [8.894, 8.061, 18.852], [0.066, 0.014, 15.27], [7.195, 9.544, 15.207], [9.138, 5.186, 18.662], [6.912, 5.052, 14.551]]}, "structure_after_r2SCAN": {"cell_angstrom": [10.5, 10.5, 30.0], "elements": "Si O Si Si Si O O Si O O Si O O O O O Si O Si O O O O Si O Si Si O O O O Si O O O Si Si Si O O O Si Si Si Si O Si O O O O O O Si O O Si O O O O O O O O O Si O O Si O O Hf Hf O O O O Hf O Hf O O O O O O O Hf O O O O Hf Hf O O O Hf Hf O O Hf Hf O O O Hf O O O O O O O Hf Hf O Hf O O O O O O O O Hf O Hf O Hf Hf O O Hf O Hf O Hf O Hf Hf O O Ta O Ta Ta Ta O Al O O O O O O O O O O O Ta O O Ta Al O O", "tags": "00010100000110000111010101100011010000111011011010101100001101001110101121222121112211121121222212212221221122112221221111221112121121122122111111111111111111111111111111", "positions_angstrom": [[4.517, 4.554, 6.473], [3.075, 4.313, 7.166], [4.161, 9.939, 6.49], [8.043, 7.543, 12.729], [8.043, 7.101, 6.556], [4.269, 0.902, 10.487], [4.951, 3.144, 5.816], [3.866, 0.668, 8.971], [1.1, 3.578, 8.833], [8.564, 9.489, 8.921], [5.426, 1.963, 6.833], [10.21, 10.331, 10.794], [10.089, 1.544, 12.776], [9.339, 2.092, 8.561], [1.422, 2.11, 6.726], [8.844, 5.83, 5.959], [1.598, 0.598, 7.306], [7.939, 8.454, 14.075], [3.572, 0.96, 11.921], [8.616, 8.398, 11.486], [9.036, 8.365, 6.618], [5.226, 4.759, 12.069], [6.899, 2.22, 7.399], [8.414, 4.876, 13.982], [2.257, 0.732, 8.785], [5.407, 6.284, 11.492], [9.454, 8.988, 10.217], [7.51, 6.721, 8.053], [4.508, 1.939, 8.187], [8.569, 0.456, 6.664], [2.006, 8.607, 11.365], [1.45, 7.29, 10.396], [5.689, 4.797, 7.58], [1.36, 5.965, 14.222], [2.621, 10.382, 6.271], [6.006, 6.187, 8.352], [9.541, 4.578, 6.675], [8.461, 1.982, 7.18], [4.194, 7.28, 11.927], [5.763, 6.15, 9.943], [0.055, 7.918, 9.774], [9.264, 9.726, 7.454], [4.131, 3.913, 12.902], [1.338, 5.261, 12.731], [1.624, 3.633, 7.28], [1.944, 0.993, 11.882], [0.493, 0.325, 12.077], [5.227, 0.574, 6.018], [6.618, 6.977, 12.288], [0.638, 4.596, 6.415], [0.375, 4.005, 13.013], [5.017, 7.252, 7.631], [0.876, 6.28, 11.623], [3.286, 8.546, 12.32], [9.304, 4.631, 8.308], [4.519, 5.859, 5.482], [5.155, 7.275, 6.005], [0.322, 10.137, 7.499], [8.888, 6.201, 13.166], [3.994, 10.007, 12.502], [6.736, 7.377, 5.621], [9.235, 4.773, 15.383], [4.384, 8.617, 5.583], [4.37, 9.854, 8.13], [2.496, 6.667, 9.474], [9.713, 3.374, 10.768], [9.767, 3.084, 12.333], [8.979, 3.137, 6.158], [2.855, 8.33, 13.917], [10.008, 3.449, 9.193], [4.122, 2.291, 12.693], [8.412, 3.52, 13.09], [3.469, 3.172, 22.756], [1.752, 6.877, 20.073], [8.712, 1.761, 22.271], [3.471, 1.799, 24.231], [1.722, 4.29, 22.454], [3.347, 0.386, 20.235], [-0.03, 3.175, 22.752], [7.109, 2.928, 20.597], [5.197, 1.577, 20.158], [3.459, 2.34, 17.241], [5.218, 1.761, 22.27], [3.467, 7.059, 24.202], [7.013, 0.386, 20.36], [-0.063, 8.159, 20.483], [7.17, 9.998, 16.782], [1.724, 9.546, 22.442], [5.223, 6.88, 20.162], [6.989, 8.163, 20.585], [6.97, 4.62, 24.275], [1.496, 0.522, 18.198], [3.466, 4.617, 24.277], [-0.027, 8.43, 22.723], [5.218, 5.768, 23.84], [8.718, 4.287, 22.46], [-0.044, 0.32, 20.244], [3.476, 9.856, 24.261], [8.722, 0.505, 23.848], [-0.022, 9.459, 18.644], [5.218, 4.287, 22.465], [-0.028, 4.62, 24.269], [6.972, 8.426, 22.727], [3.406, 4.046, 18.677], [-0.031, 7.059, 24.194], [5.215, 7.014, 22.248], [3.356, 2.895, 20.556], [8.717, 6.896, 20.09], [5.227, 9.544, 22.445], [1.722, 7.019, 22.244], [5.242, 0.241, 18.639], [1.496, 2.95, 18.718], [6.967, 1.802, 24.232], [-0.026, 9.857, 24.261], [-0.028, 1.801, 24.222], [8.707, 1.571, 20.216], [3.474, 8.427, 22.724], [6.967, 7.06, 24.203], [7.061, 4.049, 18.59], [3.483, 8.161, 20.568], [8.341, 0.532, 14.929], [-0.021, 5.678, 20.552], [8.714, 7.016, 22.245], [6.976, 9.856, 24.266], [6.837, 5.687, 19.867], [3.628, 5.666, 19.984], [1.716, 8.384, 18.713], [1.721, 5.768, 23.833], [4.538, 4.934, 17.32], [6.967, 3.173, 22.758], [-0.052, 2.891, 20.688], [6.905, 9.509, 18.831], [8.719, 5.767, 23.835], [1.583, 5.475, 18.512], [5.244, 8.181, 18.606], [5.225, 0.505, 23.849], [1.726, 1.763, 22.269], [-0.009, 4.281, 19.173], [8.722, 9.544, 22.443], [1.725, 0.505, 23.847], [9.996, 1.799, 16.349], [1.664, 1.487, 20.167], [3.564, 9.48, 18.743], [2.774, 6.96, 16.317], [1.611, 1.019, 15.212], [1.335, 5.863, 16.057], [3.39, 9.566, 16.777], [5.478, 5.215, 15.669], [3.955, 8.456, 15.398], [8.205, 1.28, 16.786], [5.278, 3.205, 19.0], [8.808, 5.81, 16.71], [7.074, 5.417, 16.982], [6.974, 2.615, 16.93], [5.234, 7.001, 15.428], [2.746, 4.561, 12.452], [0.36, 9.817, 13.393], [1.445, 3.933, 16.346], [4.322, 4.221, 14.519], [10.3, 6.764, 16.636], [8.854, 2.958, 18.661], [8.685, 0.388, 18.462], [-0.157, 9.604, 16.449], [1.745, 2.047, 16.808], [5.381, 9.518, 14.832], [8.682, 8.291, 18.619], [-0.117, 0.193, 14.988], [7.107, 9.619, 15.01], [8.99, 5.479, 18.485], [6.868, 5.007, 14.426]]}, "run_times": ["melt and quench of 2 cells with the learned potential PET-MAD, 64 runs (170 atoms): 2,696 to 5,265 s each on 4 vCPUs (AMD EPYC, Intel Xeon).", "r²SCAN relaxation, 128 runs (170 atoms): 122 to 1,030 s each on 16 vCPUs (AMD EPYC, Intel Xeon).", "HSE06 single point, 4 runs (170 atoms): 577 to 1,175 s each on 16 vCPUs (Intel Xeon)."]}